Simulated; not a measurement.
{"formula": "AuSbTe", "space_group": "C2/c", "property": "electric field gradients and quadrupole couplings", "method": {"name": "r²SCAN+rVV10", "program": "dft", "known_error": "These runs use's own PAW data, which differ from the ground state's."}, "notes": ["The gradients are for atoms at rest. Vzz is the tensor's principal value of largest size. A coupling is the size of eQVzz/h, for the isotope's tabulated quadrupole moment Q (Stone, IAEA, INDC(NDS)-0833, 2021).", "Spin–orbit coupling is left out, which can move the gradients at and beside Au, Sb and Te. In our tests it moved some heavy elements' by next to nothing, and Bi's in Bi₂Se₃ by over half.", "The remaining notes are on the crystal's structure and ground state.", "The ground state's two gaps alone don't show whether spin–orbit coupling has inverted the bands.", "Without spin–orbit coupling, a narrow gap in r²SCAN+rVV10 of a compound of Sb, Te, Hg or Tl can be too wide as well as too narrow."], "caution": "Some of these results are doubtful; see the notes after them.", "structure": {"cell": {"a": 12.053, "b": 4.527, "c": 12.442, "beta": 106}, "sites": [["Au", "8f", 0.1282, 0.2249, 0.1273], ["Sb", "8f", 0.0296, 0.2185, 0.9045], ["Te", "8f", 0.1995, 0.1507, 0.3544]], "relaxed_in": "r²SCAN+rVV10", "starting_structure": "a calculated one from the Open Quantum Materials Database"}, "values": {"sites": {"Au": {"Vzz_1e21_V_per_m2": 25.1, "asymmetry": 0.54, "Vzz_axis": "at 89° to its shortest bond (to Sb)", "isotope": "197Au", "quadrupole_coupling_size_MHz": 332, "highest_NQR_line_MHz": 174}, "Sb": {"Vzz_1e21_V_per_m2": -15.1, "asymmetry": 0.99, "isotope": "121Sb", "quadrupole_coupling_size_MHz": 199, "highest_NQR_line_MHz": 52.6}, "Te": {"Vzz_1e21_V_per_m2": 24.2, "asymmetry": 0.76}}}, "ground_state": {"method": "r²SCAN+rVV10", "program": "dft", "energy_above_hull_meV_per_atom": 0, "magnetic_order": "none"}, "notes_on_the_results": {"notes": ["By Löwdin's projections in the DFT code, Au's d orbitals hold 9.62 electrons, and dxy + dx²−y² − (dxz + dyz)/2 − dz² is −0.17, with z along the axis of Vzz. These counts move charge from anions to cations, so they compare only between sites with like neighbours, and to about 0.03 electron. A positive imbalance makes Vzz more positive, but uneven p orbitals, which aren't counted, often outweigh it.", "The gradient at Au is less sure than the known error says. Those of linear gold(I) were 11 to 38% too small, and those of square-planar gold(III) up to 1.9 mm/s off, most of all where the measured one is near zero.", "Where the asymmetry is near 1, Vzz's sign and axis say little."]}, "run_times": {"this_property": ["r²SCAN+rVV10 single point with electric field gradients (12 atoms, 120 k-points): 43 s on 4 vCPUs (Intel Xeon).", "r²SCAN+rVV10 single point (12 atoms, 120 k-points): 13 s on 16 vCPUs (AMD EPYC).", "Together these used 6.3 vCPU-minutes."]}}